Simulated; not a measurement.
{"material": "amorphous SiO₂/largely crystalline HfO₂ with an oxide layer of 75% Mg and 25% Sr", "family": "dipole layers between amorphous silica and largely crystalline hafnia", "design": {"dopant": "Sr", "codopant": "Mg", "share": 75}, "added_cations_1e14_per_cm2": {"Mg": 5.44, "Sr": 1.81}, "method": "Learned potentials made this structure. NEP89 quenched the two films, and PET-MAD relaxed them, and then, with every mass set to 25 u, melted the middle of the stack at 5000 K, held it at 3200 K for 4.5 ps, cooled it to 1400 K in 9 ps and then to 100 K, and relaxed it. r²SCAN at 500 eV (PAW, Γ point, dipole correction) then relaxed it for up to 12 steps, towards 0.12 eV/Å. Atoms tagged 0 stayed where the potentials put them, and those tagged 2 moved as one body. The undoped stacks' and crystalline oxides' values were calculated beforehand in the DFT code, with the same PAW files. A threshold shift is the vacuum step of a blank, which is the same stack with a layer of HfO₂, less this stack's.", "check_against_measurements": "This method missed its check: for six elements, differences between mean shifts were 0.32 V off, where 0.25 was allowed and predicting no change gives 0.44. That supports a large change's direction, and not its size. The other quantities are unchecked. Measured with Sr alone, in other stacks: the most negative of five caps of unknown dose (Kirsch et al., Applied Physics Letters, 2008), whose shifts were 0.25 to 0.6 V in size (Sivasubramani et al., VLSI Symposium 2007).", "limits": "There is no silicon channel, gate metal or fixed charge, and the layer was put at the interface by hand. The potentials have no explicit long-range electrostatics. PET-MAD's energies favour large dipoles more than r²SCAN's do, so it probably exaggerates differences between layers. The slab's free faces can set its gap. The melt's height is fixed by an assumed volume for each oxide, which the added thickness mostly repeats.", "note": "This is one small glass. Its step scatters from glass to glass by 0.6 to 1.2 V, depending on the layer, so only the mean of many is a prediction. A state's shares are as the DFT code divides it among the atoms, and another division would give other shares.", "zero_of_the_shifts": "The blank only adds HfO₂ to HfO₂, which should shift nothing, yet its vacuum step lies 0.26 ± 0.05 V from that of the stack with no layer, for an unknown cause. So the zero of these shifts is unsure by about that much, and those from the blank were mostly more negative than the measured ones.", "threshold_shift_of_all_cells_V": {"mean": -0.595, "standard_error": 0.08, "cells": 128, "mean_from_the_stack_with_no_layer": -0.33}, "r2SCAN": {"vacuum_step_hafnia_less_silica_eV": -1.613, "slab_gap_eV": 3.617, "highest_filled_state_shares": {"O": 0.94, "Si": 0.04, "Hf": 0.0, "Mg": 0.01, "Sr": 0.01}, "lowest_empty_state_shares": {"O": 0.39, "Si": 0.0, "Hf": 0.57, "Mg": 0.02, "Sr": 0.0}, "threshold_shift_V": -0.209, "largest_force_left_eV_per_angstrom": 0.078, "dopants": {"Mg": {"effective_coordination_number": 3.82, "oxygen_bond_angstrom": 2.008, "share_of_its_oxygens_on_Si": 0.5, "share_of_its_oxygens_on_Hf": 0.71}, "Sr": {"effective_coordination_number": 5.11, "oxygen_bond_angstrom": 2.539, "share_of_its_oxygens_on_Si": 0.54, "share_of_its_oxygens_on_Hf": 0.54}}, "Si_O_Si_bridges": 36, "oxygens_on_one_Si": 24, "O_O_bonds": 0}, "structure_from_the_learned_potentials": {"cell_angstrom": [10.5, 10.5, 28.0], "elements": "O O Si O O O O O O Si Si Si Si O O Si O Si O O O Si Si O O Si O O Si O O O O Si O Si Si O O Si O O O O O O O O Si O O O Si O O O O Si Si Si Si O Si Si O O O O O Si O O Hf O O Hf O Hf Hf O O O Hf Hf O O Hf O Hf O Hf O O O Hf O Hf O O O O O Hf O O O O O O O O O O O O O O O O Hf O O Hf Hf O O O Hf O O Hf Hf O O O Hf O O Hf Hf O Hf Hf Hf Mg O O Mg O Mg Mg Mg O O O O Sr Mg Sr O", "tags": "1100100101001000111011101110101010011110011010010110010101100001001110102121212121212111222222121111122122221112111121111112112222112222122121221111111111111111", "positions_angstrom": [[10.204, 4.442, 13.172], [4.556, 8.534, 9.751], [0.344, 5.976, 6.039], [9.718, 9.804, 5.228], [3.658, 0.061, 11.271], [4.152, 6.838, 7.726], [7.251, 0.693, 5.112], [7.224, 7.197, 11.098], [0.529, 8.757, 7.346], [4.042, 9.012, 11.183], [0.458, 9.596, 8.718], [3.5, 6.407, 6.299], [3.423, 3.602, 11.856], [6.832, 5.11, 6.589], [0.654, 3.058, 7.771], [5.507, 4.121, 6.458], [6.85, 10.36, 9.633], [6.825, 7.877, 16.447], [8.452, 4.892, 11.358], [6.113, 8.684, 7.732], [0.366, 8.51, 12.186], [5.555, 3.595, 9.548], [7.443, 5.767, 10.385], [4.323, 5.068, 5.842], [1.705, 8.968, 9.623], [1.136, 8.011, 10.823], [1.32, 1.018, 17.08], [5.189, 3.599, 7.966], [0.895, 2.11, 9.063], [5.562, 2.706, 5.586], [6.027, 5.019, 10.177], [8.28, 10.356, 7.315], [0.232, 2.944, 10.305], [6.818, 10.139, 7.998], [4.544, 0.043, 5.196], [2.366, 1.036, 11.022], [1.845, 2.51, 16.91], [2.762, 7.989, 11.565], [9.737, 9.057, 9.6], [5.759, 1.071, 5.749], [3.595, 9.379, 7.346], [10.166, 9.516, 14.709], [6.767, 2.517, 9.75], [9.48, 6.137, 6.969], [2.441, 2.333, 12.075], [8.721, 3.647, 7.319], [3.735, 7.748, 5.337], [6.144, 6.385, 16.612], [0.486, 8.895, 5.712], [2.428, 1.745, 9.548], [8.072, 5.784, 8.928], [1.92, 6.02, 6.517], [4.563, 8.34, 8.15], [8.429, 0.797, 11.318], [1.916, 9.595, 5.268], [4.326, 3.293, 10.558], [0.292, 7.362, 5.143], [9.956, 8.431, 13.504], [7.039, 1.181, 10.643], [8.717, 0.44, 5.844], [3.476, 9.358, 5.718], [0.119, 4.393, 5.56], [10.071, 3.192, 6.555], [8.599, 4.649, 12.977], [9.642, 1.796, 5.842], [0.574, 0.648, 8.342], [8.437, 8.599, 12.907], [1.006, 0.361, 11.385], [2.683, 5.03, 11.886], [8.234, 5.179, 7.456], [6.415, 8.406, 14.967], [5.866, 0.78, 7.345], [6.638, 5.836, 21.361], [10.166, 5.872, 19.316], [4.889, 6.95, 21.07], [3.578, 4.11, 15.266], [6.636, 4.463, 22.833], [6.744, 7.389, 13.096], [1.39, 3.173, 22.461], [2.52, 5.719, 14.502], [3.139, 4.464, 22.832], [1.673, 3.336, 15.445], [8.389, 8.423, 22.457], [5.524, 1.701, 16.644], [1.391, 9.678, 20.875], [1.678, 8.894, 16.864], [2.815, 7.29, 16.294], [5.224, 6.062, 13.274], [3.137, 5.836, 21.359], [3.138, 9.713, 22.833], [10.139, 0.59, 21.357], [10.138, 4.466, 22.834], [3.139, 2.023, 22.888], [6.639, 7.273, 22.886], [7.016, 4.424, 16.639], [1.39, 4.427, 20.878], [6.05, 2.43, 13.473], [4.579, 10.37, 16.615], [7.864, 5.818, 13.814], [8.578, 5.119, 17.539], [3.75, 5.472, 16.71], [8.387, 4.428, 20.878], [8.389, 3.172, 22.461], [10.202, 0.72, 19.28], [10.139, 2.025, 22.885], [3.138, 7.272, 22.884], [4.889, 1.701, 21.071], [10.139, 7.276, 22.885], [5.565, 3.499, 15.366], [0.982, 6.386, 16.608], [6.732, 6.342, 19.284], [8.387, 9.677, 20.873], [7.44, 2.483, 16.849], [5.698, 1.15, 18.646], [1.168, 3.459, 18.004], [3.053, 0.11, 19.179], [8.388, 6.952, 21.07], [3.561, 2.585, 16.83], [5.681, 4.114, 18.082], [3.46, 6.74, 13.052], [4.014, 7.872, 17.884], [8.419, 7.562, 16.577], [8.66, 6.893, 18.652], [6.638, 0.587, 21.361], [5.77, 0.942, 14.706], [3.177, 5.667, 19.285], [10.138, 9.716, 22.827], [1.39, 8.423, 22.457], [4.888, 9.674, 20.876], [1.39, 1.704, 21.07], [4.781, 9.748, 18.471], [1.117, 10.104, 18.564], [4.89, 4.425, 20.876], [6.639, 2.023, 22.887], [6.639, 9.714, 22.832], [4.889, 8.42, 22.46], [10.042, 8.51, 18.282], [8.388, 1.704, 21.07], [3.138, 0.587, 21.362], [10.38, 8.169, 16.252], [1.388, 6.953, 21.069], [4.896, 6.072, 18.414], [10.138, 5.838, 21.362], [4.89, 3.172, 22.459], [8.517, 9.3, 10.962], [3.474, 8.144, 14.614], [6.519, 8.782, 17.75], [1.386, 5.238, 18.667], [4.293, 3.485, 13.269], [5.024, 2.904, 19.432], [4.86, 9.623, 14.735], [0.52, 4.75, 11.089], [5.978, 1.335, 11.871], [10.326, 7.09, 14.378], [0.708, 6.533, 10.522], [5.043, 8.615, 12.433], [9.334, 2.959, 18.775], [0.604, 5.286, 14.807], [10.209, 1.779, 12.573], [7.876, 3.229, 13.385]]}, "structure_after_r2SCAN": {"cell_angstrom": [10.5, 10.5, 28.0], "elements": "O O Si O O O O O O Si Si Si Si O O Si O Si O O O Si Si O O Si O O Si O O O O Si O Si Si O O Si O O O O O O O O Si O O O Si O O O O Si Si Si Si O Si Si O O O O O Si O O Hf O O Hf O Hf Hf O O O Hf Hf O O Hf O Hf O Hf O O O Hf O Hf O O O O O Hf O O O O O O O O O O O O O O O O Hf O O Hf Hf O O O Hf O O Hf Hf O O O Hf O O Hf Hf O Hf Hf Hf Mg O O Mg O Mg Mg Mg O O O O Sr Mg Sr O", "tags": "1100100101001000111011101110101010011110011010010110010101100001001110102121212121212111222222121111122122221112111121111112112222112222122121221111111111111111", "positions_angstrom": [[10.163, 4.345, 13.094], [4.58, 8.501, 9.759], [0.344, 5.976, 6.039], [9.718, 9.804, 5.228], [3.622, 0.014, 11.228], [4.152, 6.838, 7.726], [7.251, 0.693, 5.112], [7.206, 7.193, 11.034], [0.529, 8.757, 7.346], [4.074, 8.986, 11.194], [0.458, 9.596, 8.718], [3.5, 6.407, 6.299], [3.426, 3.487, 11.797], [6.832, 5.11, 6.589], [0.654, 3.058, 7.771], [5.507, 4.121, 6.458], [6.865, 10.349, 9.621], [6.845, 7.588, 16.379], [8.348, 4.826, 11.332], [6.113, 8.684, 7.732], [0.457, 8.621, 12.233], [5.569, 3.57, 9.53], [7.396, 5.746, 10.355], [4.323, 5.068, 5.842], [1.718, 8.933, 9.598], [1.133, 8.048, 10.844], [1.319, 0.689, 16.968], [5.189, 3.599, 7.966], [0.898, 2.107, 9.053], [5.562, 2.706, 5.586], [5.976, 5.02, 10.131], [8.28, 10.356, 7.315], [0.246, 2.946, 10.294], [6.818, 10.139, 7.998], [4.544, 0.043, 5.196], [2.356, 0.993, 10.938], [1.839, 2.18, 16.79], [2.798, 7.954, 11.567], [9.766, 9.035, 9.63], [5.759, 1.071, 5.749], [3.595, 9.379, 7.346], [10.098, 9.351, 14.762], [6.816, 2.528, 9.73], [9.48, 6.137, 6.969], [2.448, 2.229, 12.056], [8.721, 3.647, 7.319], [3.735, 7.748, 5.337], [6.145, 6.102, 16.51], [0.486, 8.895, 5.712], [2.449, 1.761, 9.499], [8.073, 5.774, 8.924], [1.92, 6.02, 6.517], [4.563, 8.34, 8.15], [8.416, 0.778, 11.326], [1.916, 9.595, 5.268], [4.347, 3.205, 10.519], [0.292, 7.362, 5.143], [9.976, 8.359, 13.472], [7.051, 1.176, 10.609], [8.717, 0.44, 5.844], [3.476, 9.358, 5.718], [0.119, 4.393, 5.56], [10.071, 3.192, 6.555], [8.553, 4.572, 12.93], [9.642, 1.796, 5.842], [0.574, 0.648, 8.342], [8.474, 8.504, 12.844], [0.951, 0.37, 11.207], [2.632, 4.889, 11.777], [8.234, 5.179, 7.456], [6.435, 8.201, 14.934], [5.866, 0.78, 7.345], [6.688, 5.438, 21.257], [10.209, 5.499, 19.212], [4.94, 6.552, 20.966], [3.533, 3.845, 15.206], [6.687, 4.065, 22.729], [6.748, 7.321, 13.031], [1.441, 2.774, 22.357], [2.539, 5.46, 14.401], [3.19, 4.065, 22.728], [1.656, 3.014, 15.333], [8.44, 8.025, 22.352], [5.526, 1.426, 16.532], [1.442, 9.28, 20.77], [1.7, 8.602, 16.778], [2.824, 7.015, 16.201], [5.22, 6.004, 13.006], [3.188, 5.438, 21.254], [3.189, 9.315, 22.729], [10.189, 0.192, 21.253], [10.189, 4.068, 22.729], [3.19, 1.624, 22.783], [6.69, 6.874, 22.782], [7.029, 4.138, 16.529], [1.441, 4.029, 20.773], [6.038, 2.295, 13.423], [4.61, 10.074, 16.493], [7.844, 5.754, 13.771], [8.621, 4.799, 17.389], [3.736, 5.191, 16.638], [8.438, 4.029, 20.774], [8.44, 2.774, 22.356], [10.235, 0.362, 19.182], [10.19, 1.626, 22.781], [3.188, 6.874, 22.779], [4.94, 1.303, 20.966], [10.19, 6.877, 22.78], [5.524, 3.264, 15.302], [0.975, 6.119, 16.472], [6.783, 5.96, 19.179], [8.438, 9.279, 20.769], [7.446, 2.193, 16.706], [5.726, 0.842, 18.522], [1.158, 3.118, 17.892], [3.089, -0.206, 19.089], [8.439, 6.554, 20.965], [3.547, 2.277, 16.733], [5.693, 3.797, 17.977], [3.412, 6.548, 12.939], [4.011, 7.568, 17.817], [8.435, 7.264, 16.505], [8.709, 6.529, 18.56], [6.689, 0.189, 21.256], [5.745, 0.747, 14.578], [3.226, 5.283, 19.188], [10.189, 9.318, 22.722], [1.44, 8.024, 22.353], [4.939, 9.276, 20.772], [1.441, 1.306, 20.966], [4.807, 9.445, 18.337], [1.166, 9.774, 18.475], [4.94, 4.027, 20.771], [6.69, 1.624, 22.782], [6.69, 9.315, 22.728], [4.94, 8.022, 22.355], [10.085, 8.16, 18.23], [8.439, 1.305, 20.965], [3.189, 0.189, 21.257], [10.376, 7.914, 16.186], [1.439, 6.554, 20.964], [4.923, 5.773, 18.326], [10.188, 5.44, 21.257], [4.94, 2.773, 22.355], [8.477, 9.273, 10.93], [3.492, 7.88, 14.539], [6.529, 8.45, 17.712], [1.427, 4.862, 18.593], [4.305, 3.4, 13.2], [5.035, 2.565, 19.32], [4.857, 9.404, 14.569], [0.579, 4.73, 11.072], [5.939, 1.285, 11.782], [10.389, 6.965, 14.242], [0.671, 6.559, 10.653], [5.108, 8.692, 12.443], [9.335, 2.556, 18.604], [0.593, 5.13, 14.698], [10.226, 1.747, 12.529], [7.841, 3.158, 13.391]]}, "run_times": ["melt and quench of 2 cells with the learned potential PET-MAD, 64 runs (160 atoms): 2,382 to 5,599 s each on 4 vCPUs (AMD EPYC, Intel Xeon).", "r²SCAN relaxation, 128 runs (160 atoms): 110 to 929 s each on 16 vCPUs (AMD EPYC, Intel Xeon).", "HSE06 single point, 4 runs (160 atoms): 426 to 671 s each on 16 vCPUs (AMD EPYC)."]}